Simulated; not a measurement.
{"formula": "MoSb2S", "space_group": "C2/m", "property": "surface energy and work function", "of": {"face": "(1 0 0)", "terminations": ["half a plane of Sb, with Sb at 0.82 Å, S at 3.30 Å and Sb at 3.61 Å beneath it as cut", "half a plane of Sb, with S at 2.48 Å, Sb at 2.79 Å, Mo at 4.08 Å, Mo at 4.30 Å, Sb at 5.61 Å, S at 5.90 Å, Sb at 8.39 Å, Sb at 9.18 Å, S at 11.67 Å and Sb at 11.96 Å beneath it as cut"]}, "method": {"name": "r²SCAN on a slab", "program": "dft", "known_error": "In our r²SCAN tests, work functions were 0.2 eV too low on average and up to 0.7 (37 faces of 16 crystals), and five elements' mean surface energies within 21% of measurement; compounds' are untested."}, "notes": ["The surface stress is rough: in our test on one face of a metal, it went from 0.8 to 1.9 N/m with the mesh and the thickness.", "The cut leaves half of one plane on each side, and a face that ends in a whole plane can have very different values.", "The cut breaks 4.7 Sb–Sb (2.87 Å) bonds per nm², for the two new faces together.", "The slab's two sides differ, so its energy and stress are their means, and any pair of numbers is in the order of the terminations.", "The slab is bare and stoichiometric. A learned potential (PET-OMat) chose its cut and starting positions, from which r²SCAN relaxed it, with its middle held. A reconstruction may have been missed, and no other thickness was tried.", "The values leave out spin–orbit coupling."], "caution": "Some of these results are doubtful; see the notes after them.", "structure": {"cell": {"a": 36.885, "b": 6.446, "c": 6.583, "beta": 94.29}, "sites": [["Mo", "4i", 0.122, 0, 0.3278], ["Mo", "4i", 0.3779, 0, 0.6715], ["Mo", "8j", 0.1279, 0.2505, 0.6671], ["Sb", "4i", 0.0109, 0, 0.7971], ["Sb", "4i", 0.0863, 0, 0.9222], ["Sb", "4i", 0.4137, 0, 0.078], ["Sb", "4i", 0.4893, 0, 0.2032], ["Sb", "8j", 0.1629, 0.2503, 0.0729], ["Sb", "8j", 0.2389, 0.2256, 0.203], ["S", "4i", 0.1714, 0, 0.5831], ["S", "4i", 0.3285, 0, 0.4174], ["S", "8j", 0.0784, 0.25, 0.4125]], "relaxed_in": "r²SCAN", "starting_structure": "a measured one from the Crystallography Open Database", "slab": {"atoms": 64, "thickness_A": 18.4, "surface_cell": {"a": 6.45, "b": 13.17, "gamma": 90.0}}}, "values": {"mean_surface_energy_J_per_m2": 0.43, "work_function_eV": [4.57, 4.71], "mean_tensile_surface_stress_averaged_over_directions_N_per_m": 0.7, "outer_atoms_move_out_from_slab_middle_A": [{"Sb": 0.22}, {"Sb": 0.03}]}, "ground_state": {"method": "r²SCAN", "program": "dft", "energy_above_hull_meV_per_atom": 0, "magnetic_order": "none"}, "notes_on_the_results": {"notes": ["Relaxing forms new Sb–Sb bonds of 2.95 Å in place of severed ones.", "The final run, on a finer mesh than the relaxation's, leaves forces of up to 0.13 eV/Å, so the moves are rough.", "Another cut of this face gives 0.46 J/m², as the mean of its two sides."]}, "run_times": {"this_property": ["The learned potential PET-OMat, first guess at the structure, which DFT may not use (32 atoms): 13 s on 4 vCPUs (AMD EPYC).", "The learned potential PET-OMat, screening and relaxations of candidate slabs, 4 runs: from 2.0 min (at most 112 atoms, 1 face) to 6.4 min (at most 112 atoms, 13 faces) on 16 vCPUs, summing to 14 min.", "r²SCAN relaxation in a fixed cell, 4 runs (cell with vacuum): from 54 s (32 atoms, 36 k-points, 7 steps) to 3.3 min (96 atoms, 12 k-points, 5 steps) on 16 vCPUs (AMD EPYC), summing to 9.4 min.", "r²SCAN single point, 8 runs: from 67 s (32 atoms, 270 k-points) to 3.8 min (96 atoms, 27 k-points, cell with vacuum) on 16 vCPUs (AMD EPYC), summing to 18 min.", "Together these used 11 vCPU-hours.", "These runs were for 4 cuts of its faces together."]}}